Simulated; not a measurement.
{"formula": "MgSc2Se4", "space_group": "Fd-3m", "property": "point defect", "of": {"defect": "Sc on Mg's site"}, "method": {"name": "HSE06 supercell at one k-point, with the atoms held where r²SCAN left them after a search in PBEsol, and corrected for its size", "program": "VASP 6.6.1, with our DFT code for the band gap and the permittivities, and pydefect 0.10.1 for the correction"}, "notes": ["Charges from +1 to −1 were calculated, in a supercell of 56 atoms whose images lie 11.2 Å apart. There, at one mean-value k-point, away from Γ, VASP relaxed nine defect structures with PBEsol, and then, with r²SCAN, the best at each charge that the defect held. A relaxation stops, often at its first step in the second functional, once it is predicted to gain under 4 meV more in the first or 8 meV in the second, and that gain is counted. One that runs out of steps may have up to 50 meV left. The size correction (after Kumagai and Oba) uses a static permittivity of 14.6.", "Only the nearest neighbours are listed, so longer bonds may be left out.", "A shallow level's depth isn't the hybrid's own, since the model takes its mass and permittivity from the study in r²SCAN.", "The remaining notes are on the crystal's structure and ground state.", "The gap in r²SCAN is typically 20 to 30% too narrow, by our tests."], "caution": "Some of these results are doubtful; see the notes after them.", "structure": {"origin_choice": 2, "cell": {"a": 11.176}, "sites": [["Mg", "8a", 0.125, 0.125, 0.125], ["Sc", "16d", 0.5, 0.5, 0.5], ["Se", "32e", 0.2575, 0.2575, 0.2575]], "relaxed_in": "r²SCAN", "starting_structure": "a calculated one from the Materials Project"}, "values": {"host_band_gap_eV": 2.03, "stable_charges": [1, 0], "transition_levels": [{"charges": "+1/0", "above_valence_band_eV": 2.0, "below_conduction_band_eV": 0.03, "kind": "shallow donor"}]}, "ground_state": {"method": "r²SCAN", "program": "our DFT code", "energy_above_hull_meV_per_atom": 0, "magnetic_order": "none"}, "notes_on_the_results": {"notes": ["VASP then ran HSE06 on two of the defect's structures and on the perfect cell, with the atoms held. Those are the states that were stable in r²SCAN or might become so, with any other spin that lay lowest in PBEsol but that neither of the two could hold, and the hybrid hasn't tested any other charge. The valence-band top is the perfect cell's highest level, moved by r²SCAN's step from its k-point to the true top, and the gap of 2.0 eV is HSE06's by our DFT code.", "As the Fermi level rises through the gap, the defect's charge goes from +1 to 0. (+1/0) is shallow: no deeper state of its electron was found, and a hydrogen-like model with a calculated band mass of 0.52 free-electron masses binds it by roughly 0.033 eV. No negative state was found to be stable in the gap.", "Counting from the valence-band top, the study from r²SCAN's energies, in the same gap, has (+1/0) shallow, about 0.033 eV from the conduction-band bottom by a hydrogen-like model.", "At a charge of +1, it has 4 Se at 2.58 Å, where Mg had 4 Se at 2.57 Å.", "In HSE06 some of the charge is in a band at a charge of 0, so that state is left out.", "Where Sc has a partly filled d or f shell, its levels are less sure, since its structures and spins come from semilocal functionals, and a hybrid too can misplace such a shell. At a charge of −1 the extra electrons spread widely from each of the search's usual starting structures that settled in PBEsol, whose conduction band lies too low. So three distorted starting structures were relaxed again at a k-point where that band lies 0.48 eV higher. None gave a settled structure with those electrons localised in the gap. A DX centre isn't ruled out.", "These further numbers aren't settled. A state at a charge of 0 isn't counted, since some of the charge is in a band. If it is counted, then by HSE06's own states, at +1 and 0, (+1/0) lies 0.20 eV inside the conduction band. The energy of so spread an electron depends on the cell. At its one k-point, the perfect crystal's lowest empty level lies 0.40 eV above the conduction-band bottom, and the electron gains up to 0.09 eV by exchange with itself.", "The remaining notes are on the crystal's structure and ground state.", "Learned potentials relaxed some other structures of this formula and put them higher, and DFT didn't calculate them, so one may still be lower."], "on_the_method": {"known_error": "This sort of defect wasn't checked systematically, but donors' levels deeper than 0.1 eV were 0.3 eV from measured ones on average, and anion vacancies' 0.5 eV."}}, "run_times": {"this_property": ["Our DFT code, r²SCAN single point (14 atoms, 3×3×3 k-mesh): 5 s on 4 vCPUs (AMD EPYC 9R45).", "Our DFT code, HSE06 single point (14 atoms, 3×3×3 k-mesh): 29 s on 16 vCPUs (AMD EPYC).", "Our DFT code, r²SCAN single point with band energies (14 atoms, 4×4×4 k-mesh, bands at 4 k-points): 10 s on 4 vCPUs (AMD EPYC).", "Our DFT code, r²SCAN DFPT Γ-point phonons, permittivity and Born charges with their ground state (14 atoms, 4×4×4 k-mesh, further k-points of its own for the field's response): 1.8 min on 4 vCPUs (AMD EPYC 9R45).", "pydefect, finite-size charge corrections, 10 runs: 2 to 3 s each on 4 vCPUs (AMD EPYC), summing to 23 s.", "Its runs, timed or not, include those on the perfect crystal, and the semilocal search for the defect's structures."]}}